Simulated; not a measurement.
{"formula": "Re2PCl13", "space_group": "P2_1/m", "property": "band gap", "method": {"name": "HSE06, without phonons or spin–orbit coupling", "program": "dft", "known_error": "In our one test on a magnet of a 4d or 5d metal HSE06's gap was about 2 eV wider than the measured one, and in 44 magnetic insulators of 3d metals it missed by 0.7 eV on average."}, "notes": ["Excitations within a partly filled d shell can absorb light far below this gap.", "Spin–orbit coupling, which is left out, may change this gap.", "Coordinates of k are in the reciprocal axes of the conventional cell.", "The remaining notes are on the crystal's structure and ground state.", "The magnetic orders were compared without spin–orbit coupling, which is strong on Re, and can change which is lowest.", "r²SCAN+rVV10 can choose the wrong magnetic order, or give one to a crystal that really has none."], "values": {"band_gap_eV": 2.77, "gap_type": "indirect, but nearly direct", "valence_top_at": "zone-boundary point k = (0.5, 0.5, 0)", "conduction_bottom_at": "Γ", "least_direct_gap_eV": 2.79, "least_direct_gap_at": "zone-boundary point k = (0.5, 0.5, −0.5)", "band_gap_with_spin_orbit_eV": null}, "structure": {"cell": {"a": 8.596, "b": 10.427, "c": 9.301, "beta": 99.82}, "sites": [["Re", "2e", 0.1713, 0.25, 0.095], ["Re", "2e", 0.3255, 0.25, 0.8653], ["P", "2e", 0.7431, 0.25, 0.5084], ["Cl", "2e", 0.1958, 0.25, 0.6248], ["Cl", "2e", 0.4579, 0.25, 0.1157], ["Cl", "2e", 0.5136, 0.25, 0.4786], ["Cl", "2e", 0.8227, 0.25, 0.7165], ["Cl", "2e", 0.8998, 0.25, 0.0699], ["Cl", "4f", 0.1473, 0.0806, 0.9145], ["Cl", "4f", 0.1846, 0.5976, 0.5833], ["Cl", "4f", 0.1937, 0.0934, 0.2719], ["Cl", "4f", 0.4944, 0.0915, 0.818]], "relaxed_in": "r²SCAN+rVV10", "starting_structure": "a measured one from the Crystallography Open Database"}, "ground_state": {"method": "r²SCAN+rVV10", "program": "dft", "energy_above_hull_meV_per_atom": 0, "band_gap_eV": 1.68, "band_gap_with_spin_orbit_eV": 1.49, "magnetic_order": "antiferromagnetic"}, "notes_on_the_results": {"notes": ["HSE06 with spin–orbit coupling isn't set up here for magnets. The change that the coupling makes in r²SCAN+rVV10 would leave a gap of 2.57 eV, but what it does to this partly filled shell there needn't hold in HSE06."]}, "run_times": {"this_property": ["HSE06 single point with band energies (32 atoms, 8 k-points, bands at 6 k-points, spin-polarised): 2.3 min on 32 vCPUs (AMD EPYC)."]}}